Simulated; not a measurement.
{"formula": "Zr4CoAg", "space_group": "P4/mcc", "property": "optical response and colour of a metal", "method": {"name": "r²SCAN", "program": "dft", "known_error": "In our tests on 21 metals, its reflectance near 633 nm missed the measured one by 4 percentage points in the median, but by 19 to 28 in copper, TiN and AuAl₂, and in an earlier test by 38 in VN."}, "notes": ["The spectrum is that of independent particles, without local fields or spin–orbit coupling. The free electrons' damping isn't calculated, but taken as 0.1 eV. The transitions between bands are smeared by 0.1 eV, and their lifetimes, which would smooth peaks and dips, are left out.", "A reflectance is a flat surface's at normal incidence, and the colour is that of its mirror reflection in daylight. They and ε are means over polarisations. The film is free-standing and has that mean ε, and the sunlight is AM1.5G. The sphere is far smaller than the wavelength, and a value for a range is a mean over photon energy.", "The lowest plasmon is taken as the first energy at which ε₁ rises through zero with an ε₂ under 2, or under 5 if that zero is sharp. The strongest peak of energy loss can lie far higher. Over 8 eV ε₁ often grazes zero, so the plasmon can be many eV wide, and another zero could have counted. Its energy hasn't been tested against measurement.", "The remaining notes are on the crystal's structure and ground state.", "r²SCAN puts the magnetic metals Cr, Fe and Co too low in energy beside many of their compounds, so one that has been made can seem unstable, most of all where that element is among its competing phases."], "structure": {"cell": {"a": 6.613, "c": 5.454}, "sites": [["Zr", "8m", 0.1442, 0.3193, 0], ["Co", "2a", 0, 0, 0.25], ["Ag", "2c", 0.5, 0.5, 0.25]], "relaxed_in": "r²SCAN", "starting_structure": "a calculated one from the Alexandria database"}, "values": {"unscreened_plasma_energy_of_free_electrons_eV": 2.14, "polarisation_of_plasmon_and_onset": "none, as they are those of the mean ε", "lowest_plasmon_eV": 15.55, "interband_onset_eV": null, "reflectance_percent": {"450 nm": 52, "550 nm": 56, "633 nm": 60, "650 nm": 61}, "permittivity_at_633_nm": {"ε1": -6.3, "ε2": 18}, "interband_ε2": {"0.5 eV": 132, "0.75 eV": 72, "1 eV": 46, "1.25 eV": 42, "1.5 eV": 30, "2 eV": 18, "3 eV": 14, "5 eV": 8.2}, "plasmonic_quality_−ε1/ε2_at_633_nm": 0.35, "colour_CIELAB": {"L*": 79, "a*": 2, "b*": 3, "C*": 4}, "sunlight_absorbed_by_an_opaque_piece_percent": 36, "daylight_through_a_10_nm_film_percent": 26, "width_of_hyperbolic_range_eV": 0.0, "absorption_of_a_small_sphere_in_water_um2_per_um3": {"400 to 700 nm": 16, "700 to 1350 nm": 4.2}, "mean_interband_ε2_from_800_to_2500_nm": 58}, "ground_state": {"method": "r²SCAN", "program": "dft", "energy_above_hull_meV_per_atom": 65, "magnetic_order": "none"}, "notes_on_the_results": {"notes": ["The free electrons' plasma energy is 2.14 eV (2.1 across c and 2.2 along c). The mean ε₁ first rises through zero at 8.60 eV, but with an ε₂ of 2.9 that is too damped to count as a plasmon. With such a loss a zero counts only if its width is under a fifth of its energy, and this one's width is 4.57 eV. The lowest zero that is sharp, or has little loss, is the plasmon at 15.55 eV.", "The mean ε₂ of the transitions between bands is already over 1 at 0.3 eV, the lowest energy that is looked at, so no onset is given. A clear window, in which it stays under 1 just above the plasmon, is looked for only where the plasmon lies under 5 eV.", "At 633 nm, depending on the polarisation, it reflects 58% across c and 63% along c, a contrast of 5 points.", "The absorption of a small sphere of it in water has no strong, clear peak between 0.5 and 5 eV, but rises to 61 μm² per μm³ by 5 eV. The sphere's plasmon needs ε₁ near −3.5 and a small ε₂.", "From 0.51 eV to 0.70 eV, ε₁ is negative for one polarisation and positive for another, and that is the widest of several such stretches. But to count as hyperbolic it has to be larger in size than ε₂ in both, and no such range is 0.05 eV wide. Within that stretch it comes nearest at 0.60 eV, where ε is −46 + 106i across c and 4.9 + 92i along c."]}, "run_times": {"this_property": ["r²SCAN single point with independent-particle optics (12 atoms, 250 k-points, 205 bands, k·p interpolation between the k-points): 2.5 min on 4 vCPUs (AMD EPYC)."]}}